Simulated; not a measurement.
{"formula": "Tl3IrF7", "space_group": "Cm", "property": "electric field gradients and quadrupole couplings", "method": {"name": "r²SCAN+rVV10", "program": "dft", "known_error": "These runs use the DFT code's usual PAW data, as the ground state did."}, "notes": ["The gradients are for atoms at rest. Vzz is the tensor's principal value of largest size. A coupling is the size of eQVzz/h, for the isotope's tabulated quadrupole moment Q (Stone, IAEA, INDC(NDS)-0833, 2021). A site's number counts its element's sites in the structure's order.", "Spin–orbit coupling is left out, which can move the gradients at and beside Tl and Ir. In our tests it moved some heavy elements' by next to nothing, and Bi's in Bi₂Se₃ by over half.", "We haven't compared a gradient at Tl1 and Tl2 with measurement, so the known error doesn't cover it.", "The gradients are those of the magnetic state, whose order, uneven filling of the orbitals or slight distortion can give a site a gradient or an asymmetry that the structure's symmetry forbids. Where it makes a site's atoms differ, the largest is given. An NQR line leaves out the hyperfine field of that order, which would split it.", "The gradient at Ir depends on how its open d shell is filled, which spin–orbit coupling, left out here, can change. In our tests on four salts of Fe with nearly degenerate d orbitals, the splittings were mostly 1.6 to 3 times too large.", "The remaining notes are on the crystal's structure and ground state.", "Without a U, the gap in r²SCAN+rVV10 of a compound with moments on an open d shell can be several times too narrow.", "The magnetic orders were compared without spin–orbit coupling, which is strong on Ir, and can change which is lowest.", "r²SCAN+rVV10 can choose the wrong magnetic order, or give one to a crystal that really has none."], "caution": "Some of these results are doubtful; see the notes after them.", "values": {"sites": {"Tl1": {"Vzz_1e21_V_per_m2": -23.6, "asymmetry": 0.21}, "Tl2": {"Vzz_1e21_V_per_m2": -15.9, "asymmetry": 0.33}, "Ir": {"Vzz_1e21_V_per_m2": -44.2, "asymmetry": 0.03, "Vzz_axis": "at 89° to its shortest bond (to F)", "isotope": "191Ir", "quadrupole_coupling_size_MHz": 872, "highest_NQR_line_MHz": 436}, "F1": {"Vzz_1e21_V_per_m2": -4.21, "asymmetry": 0.84}, "F2": {"Vzz_1e21_V_per_m2": 14.2, "asymmetry": 0.36}, "F3": {"Vzz_1e21_V_per_m2": 16.0, "asymmetry": 0.41}, "F4": {"Vzz_1e21_V_per_m2": 15.8, "asymmetry": 0.24}, "F5": {"Vzz_1e21_V_per_m2": 16.7, "asymmetry": 0.17}}}, "structure": {"cell": {"a": 8.318, "b": 8.142, "c": 6.811, "beta": 117.64}, "sites": [["Tl", "2a", 0, 0, 0], ["Tl", "4b", 0.0011, 0.2497, 0.5396], ["Ir", "2a", 0.5032, 0, 0.0613], ["F", "2a", 0.0399, 0, 0.3649], ["F", "2a", 0.3646, 0, 0.2246], ["F", "2a", 0.6442, 0, 0.904], ["F", "4b", 0.1519, 0.3242, 0.2585], ["F", "4b", 0.3495, 0.1742, 0.8684]], "relaxed_in": "r²SCAN+rVV10", "starting_structure": "a calculated one from the Alexandria database"}, "ground_state": {"method": "r²SCAN+rVV10", "program": "dft", "energy_above_hull_meV_per_atom": 45, "magnetic_order": "antiferromagnetic"}, "notes_on_the_results": {"notes": ["By Löwdin's projections in the DFT code, Ir's d orbitals hold 6.75 electrons, and dxy + dx²−y² − (dxz + dyz)/2 − dz² is −0.62, with z along the axis of Vzz. These counts move charge from anions to cations, so they compare only between sites with like neighbours, and to about 0.03 electron. A positive imbalance makes Vzz more positive, but uneven p orbitals, which aren't counted, often outweigh it.", "The gradient at Ir is less sure than the known error says.", "Where the asymmetry is near 1, Vzz's sign and axis say little.", "The remaining notes are on the crystal's structure and ground state.", "We don't give the band gap with spin–orbit coupling, which is in doubt."]}, "run_times": {"this_property": ["r²SCAN+rVV10 single point with electric field gradients (22 atoms, 96 k-points, spin-polarised): 3.7 min on 4 vCPUs (Intel Xeon).", "r²SCAN+rVV10 single point (22 atoms, 96 k-points, spin-polarised): 1.9 min on 16 vCPUs (Intel Xeon).", "Together these used 45 vCPU-minutes."]}}